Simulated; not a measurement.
{"property": "binding of a point defect to a dislocation", "host": "GaAs", "host_structure": "zinc-blende", "dislocation": "perfect 60° dislocation", "burgers_vector": "1/2⟨110⟩, 4.01 Å long", "line": "⟨110⟩", "glide_plane": "{111}", "core": "Ga core", "form": "glide set, with a 5/7 ring and a single period (rings as seen along the line)", "defect": "Cr in place of Ga", "series": ["Substitutes for Ga, and its vacancy, at the perfect 60° dislocation (Ga core) in GaAs, by defect", "Cr in place of Ga at the dislocations of GaAs, by dislocation"], "definition": "The defect's energy in the perfect crystal less that at its best place found at the core, each over the same cell without it, so that a positive value means attraction. The defect is defined by the atoms added and removed, and may take any shape. The main value has the Fermi level at the middle of each method's own gap, and on each side the charge that HSE06 makes stable there, among those found. The cores' own bands keep their filling.", "cell": "A periodic cell of 576 atoms, 16.0 Å long along the line, has two straight dislocations of opposite sign. Each lies 20 Å from the nearest other, and the cell was strained to cancel its mean stress, except along the line. They were begun undissociated, and the cell is too small for widely split partials. The two cores are chemically unlike, and can carry opposite charges, which shifts each one's electrostatic potential. One dislocation takes the defect.", "method": "Plane-wave PAW DFT in our DFT code, at 0 K, with no vibrations or spin–orbit coupling. Every run has a cutoff of 330 eV (the middle of its fade, and below the program's default for many elements), with our DFT code's larger frozen core for As, and Gaussian smearing of 0.01 eV. r²SCAN relaxed the structures, at its own lattice. The values in HSE06 and a dielectric-dependent r²SCAN hybrid (8.6% exact exchange, which is 1/ε∞ in r²SCAN) are single points on those. Each supercell's energy follows our DFT code's search for lower electronic states, magnetic ones included. The reference is a perfect supercell of 576 atoms with the same length along the line. Forces are under 0.02 eV/Å, at the k-point (¼, ¼, ¼). Charged cells have Kumagai and Oba's correction, with r²SCAN's static permittivity (a mean of 13.7), and the two cells are aligned by the potential at the atoms farthest from the cores. A charge counts only where our own test finds its carriers bound to the defect, and not spread through the cell or along a core. A carrier that only a hybrid's own relaxation would trap is missed.", "search": "At the core the learned potential PET-OMat made 56 relaxations, from unlike sites and from random leaps. At each charge of the main search another learned potential relaxed 36 starts. DFT relaxed 16 structures: the lowest of those and some sites picked for their strain or bonding, and at other charges its own lowest and some with a bond opened. The perfect crystal was searched likewise, with 5 in DFT.", "known_errors": "This kind of calculation missed its small check against measurements. In Si, r²SCAN binds neutral O 44% and neutral B 90% more strongly than measured, and neutral Au 53% more weakly, though measurements average over sites. A weaker check of sites, mostly against images of nitride alloys, passed with 9 of 10: in eight cases in GaN, AlN and diamond (four from one experiment) r²SCAN puts the solute on the observed side of the core, as its size alone would, and in GaN it picks the dislocation that gathers more Al, but not the one that gathers more Mg. Binding energies in other hosts, and the charge levels, are unchecked. In 15 repeats, a cell with 1.8 times the atoms changed r²SCAN's binding by 0.025 eV (3%) on average, and by up to 0.08 eV (20%) for a charged dopant in GaAs. In 5, a longer line changed it by 0.016 eV (1%) on average. In 29 random cases, two searches from different seeds, one twice as wide and neither with exchanges of atoms, gave main values within 0.05 eV in 25. For a vacancy and an interstitial in SiC they differed by 0.6 and 0.7 eV (19 and 66%). In 6 cases the energy at some charge differed by over 0.1 eV, so the other charges and the levels are less sure. On 67 bindings in 14 semiconductors, r²SCAN in VASP differed by 0.024 eV (2%) on average, and at most by 0.18 eV (43%), for Cu in InP. That leaves out five in which VASP ended in another spin state, and those in which it gave no value. In 58 tests of r²SCAN, PBEsol and RPBE on small cells, these settings gave forces within 0.5% of those at 600 eV with the default cores.", "doubts": ["A charged defect's binding here includes the electrostatic potential of a charged line, which depends on the distance to the other core, and in a real crystal on its screening."], "charge": {"at_the_core": -1, "in_the_perfect_crystal": -1}, "binding_energy_eV": {"r²SCAN": 0.87, "HSE06": 0.89, "dielectric-dependent r²SCAN hybrid": 0.87}, "agreement": "All find attraction. They span 0.02 eV, or 2% of their mean size.", "by_charge": {"+1": {"r²SCAN at the core": "leaves holes in a band", "r²SCAN in the perfect crystal": "4 As at 2.43 Å, 2.0 μB"}, "0": {"r²SCAN at the core": "4 As at 2.45–2.51 Å, 3.0 μB", "r²SCAN in the perfect crystal": "4 As at 2.44–2.46 Å, 3.0 μB", "binding_eV": {"r²SCAN": 0.62, "HSE06": 0.69}}, "−1": {"r²SCAN at the core": "4 As at 2.47–2.54 Å, 4.0 μB", "r²SCAN in the perfect crystal": "4 As at 2.46–2.48 Å, 4.0 μB", "binding_eV": {"r²SCAN": 0.87, "HSE06": 0.89}}, "−2": {"r²SCAN at the core": "4 As at 2.52–2.56 Å, 5.0 μB, but not stable while the clean core is neutral, so the core itself may hold these carriers", "r²SCAN in the perfect crystal": "4 As at 2.47 Å, 5.0 μB, and metastable, as freeing carriers to a band gains 0.27 eV"}}, "charge_levels": {"about": "Transitions between the charges that count, in eV above the perfect crystal's valence edge, so with no shallow, hydrogen-like ones. HSE06 has only the charges that r²SCAN makes stable, or nearly so, in or near its gap, at the core or in the crystal. The core's are given only within the window in which the clean core stays neutral, as judged by the clean array's bands and by opening or forming a bond to trap two carriers, with like trials of one.", "r²SCAN": {"crystal's_gap": 0.96, "in_the_perfect_crystal": {"+1/0": 0.17, "0/−1": 0.65}, "window": [0.16, 0.72], "at_the_core": {"0/−1": 0.41}, "binding_eV_with_the_Fermi_level_at_the_window's_ends": [0.61, 0.87]}, "HSE06": {"crystal's_gap": 1.36, "in_the_perfect_crystal": {"+1/0": 0.09, "0/−1": 0.62}, "window": [0.17, 1.08], "at_the_core": {"0/−1": 0.41}, "binding_eV_with_the_Fermi_level_at_the_window's_ends": [0.69, 0.89]}}, "by_place": {"about": "r²SCAN's binding at each unlike place that it relaxed, with the charge 0 there and in the perfect crystal.", "columns": ["x from the core's middle (Å)", "y", "the clean site's volume (% over the crystal's)", "nearest atoms", "binding (eV)"], "rows": [[-3.2, 0.7, -1.1, "4 As at 2.45–2.51 Å", 0.62], [0.3, 0.6, 16.6, "3 As + 3 Ga at 2.49–2.90 Å", 0.57], [-1.4, -2.6, 8.7, "4 As at 2.51–2.58 Å", 0.56], [1.8, 3.9, -6.6, "4 As at 2.38–2.43 Å", 0.21], [2.4, 0.7, -1.6, "3 As + 1 Ga at 2.40–2.48 Å", 0.18], [-9.4, -9.3, 0.2, "4 As at 2.45–2.46 Å", 0.07, "between the dislocations"]]}, "structures_in_r²SCAN": {"about": "Of the main states. Atoms are given in Å from the guest, with z along the line, and at the core y normal to {111}. The crystal's nearest neighbours are 2.45 Å apart. A Löwdin charge depends on its basis, and suits only a comparison of the two places.", "clean_core": {"period_ang": 4.01, "in_8.02_ang_of_line": {"rings_of_3_4_5_or_7_atoms": {"5": 2, "7": 6}, "atoms_without_their_four_usual_neighbours": {"Ga bonded to 2 As and 1 Ga": 2, "Ga bonded to 3 As and 1 Ga": 2}}, "shortest_and_longest_bonds_ang": {"Ga–As": [2.38, 2.65], "Ga–Ga": [2.42, 2.42]}, "least_and_greatest_bond_angle_deg": [93, 143]}, "at_the_core": {"ang_from_the_core's_middle": 3.2, "side": "the extra half-plane's (compressed)", "clean_site's_Voronoi_volume_percent_over_the_crystal's": -1.1, "clean_site's_neighbours": {"As": 4}, "electron's_potential_energy_at_the_clean_site_over_the_far_atoms'_eV": -0.21, "nearest_atoms": "4 As at 2.47–2.54 Å", "ang_off_its_site": 0.28, "host_atoms_that_moved_over_0.3_bonds": 0, "Lowdin_charge_e": 0.85, "moment_added_to_the_cell_muB": 4.0, "guest's_Hirshfeld_moment_muB": 3.61, "charge_correction_eV": 0.05, "atoms": ["Cr 0.00 0.00 0.00", "As -2.30 -0.91 0.00", "As -0.76 2.30 -0.53", "As 1.04 -0.98 -2.08", "As 1.05 -1.12 2.02", "Ga 3.01 0.25 -1.86", "Ga 1.43 3.26 -0.71", "Ga 2.99 0.23 2.24", "As 2.59 2.43 1.28", "Ga -1.88 -3.38 0.20", "Ga -0.19 -0.17 3.89", "Ga -1.82 3.12 1.51", "Ga -3.63 -0.20 1.89", "Ga -0.19 -0.13 -4.10", "Ga -3.58 -0.18 -2.04", "Ga 1.71 -3.35 -1.73", "As -0.67 2.25 3.54"]}, "in_the_perfect_crystal": {"nearest_atoms": "4 As at 2.46–2.48 Å", "ang_off_its_site": 0.06, "host_atoms_that_moved_over_0.3_bonds": 0, "Lowdin_charge_e": 0.86, "moment_added_to_the_cell_muB": 4.0, "guest's_Hirshfeld_moment_muB": 3.57, "charge_correction_eV": 0.05, "atoms": ["Cr 0.00 0.00 0.00", "As 1.15 -0.86 -2.00", "As -2.31 -0.86 -0.12", "As 1.25 -0.86 1.95", "As 0.03 2.48 -0.05", "Ga -3.43 -0.04 1.90", "Ga 0.07 -0.04 3.93", "Ga -1.12 3.28 1.93", "Ga 3.45 -0.04 -2.03", "Ga 0.03 -0.04 -4.01", "Ga 2.31 3.28 -0.03", "Ga -1.13 3.28 -2.03", "Ga 1.21 -3.28 1.98", "Ga -2.32 -3.28 -0.06", "Ga 3.52 -0.04 2.00", "Ga -3.49 -0.04 -2.06", "Ga 1.18 -3.29 -2.05"]}}, "run_times": ["r²SCAN relaxation of the host alone in the dipole's cell, with a search for lower electronic states, in our DFT code (576 atoms): 45 s on one H200.", "a search of a defect's sites and shapes, with the learned potential PET-OMat, 2 runs (576 atoms): 159 to 223 s each on 16 vCPUs (AMD EPYC, Intel Xeon).", "r²SCAN relaxation of the defect in the dipole's cell, with a search for lower electronic states, in our DFT code, 16 runs (576 atoms): 86 to 164 s each on one H100.", "relaxations with a learned potential, and not DFT, 8 runs (576 atoms): 4 to 10 s each on one shared H100.", "HSE06 single point of the defect in the dipole's cell, with a search for lower electronic states, in our DFT code, 5 runs (576 atoms): 339 to 479 s each on one H100.", "HSE06 single point of the host alone in the dipole's cell, with a search for lower electronic states, in our DFT code (576 atoms): 92 s on one H200.", "r²SCAN relaxation of carriers that the clean core traps, in the dipole's cell, with a search for lower electronic states, in our DFT code, 5 runs (576 atoms): 67 to 129 s each on one H100.", "r²SCAN relaxation of carriers that the clean core traps, in the dipole's cell, with a search for lower electronic states, in our DFT code (576 atoms): 73 s on one H200.", "dielectric-dependent r²SCAN hybrid single point of the defect in the dipole's cell, with a search for lower electronic states, in our DFT code (576 atoms): 304 s on one H100.", "dielectric-dependent r²SCAN hybrid single point of the host alone in the dipole's cell, with a search for lower electronic states, in our DFT code (576 atoms): 111 s on one H200.", "r²SCAN relaxation of the host alone in the perfect supercell, with a search for lower electronic states, in our DFT code (576 atoms): 41 s on one H100.", "r²SCAN relaxation of the defect in the perfect supercell, with a search for lower electronic states, in our DFT code, 5 runs (576 atoms): 138 to 181 s each on one H200.", "HSE06 single point of the defect in the perfect supercell, with a search for lower electronic states, in our DFT code, 3 runs (576 atoms): 120 to 516 s each on one H200.", "HSE06 single point of the host alone in the perfect supercell, with a search for lower electronic states, in our DFT code (576 atoms): 87 s on one H200.", "HSE06 single point of the defect in the perfect supercell, with a search for lower electronic states, in our DFT code (576 atoms): 365 s on one H100.", "dielectric-dependent r²SCAN hybrid single point of the defect in the perfect supercell, with a search for lower electronic states, in our DFT code (576 atoms): 450 s on one H200.", "dielectric-dependent r²SCAN hybrid single point of the host alone in the perfect supercell, with a search for lower electronic states, in our DFT code (576 atoms): 114 s on one H200."]}